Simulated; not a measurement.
{"film": "amorphous In–Zn oxide (In:Zn = 2:1)", "defect": "one added H", "method": "Plane-wave PAW DFT in VASP 6.6.1, with the potentials In_d, Ga_d_GW, Zn, O and H, at 450 eV, in a periodic amorphous cell of about 72 metal atoms, made self-consistent at the one k-point (¼, ¼, ¼). Each run begins with a rough one in PBEsol, which in a charged cell gives a BRMIX warning, as it starts from neutral atoms. Every run is a single point at a structure that r²SCAN relaxed in our DFT code, in a cell that a learned potential had quenched. A defect's structure is a minimum from a search about one site. It needn't be the lowest there, nor its charge the stable one. The cell has one defect for about 100 O, and a uniform background cancels any charge. Its O are matched to the perfect film's by the least movement, which also names any vacant site, and a distance from the defect is from the nearest of that site and its H. r²SCAN and LAK are meta-GGAs, and HSE06 is a screened hybrid. A quadrupole coupling, as NMR sees it, is C_Q = eQV_zz/h, where V_zz is the largest principal value in size of the electric field gradient at the nucleus, with the atoms at rest and no spin. η is that tensor's asymmetry, from 0 to 1, and near 1 the sign of C_Q means little. Q is 2.85783 for ²H, −25.58 for ¹⁷O, 772 for ¹¹⁵In, 107 for ⁷¹Ga and 122 for ⁶⁷Zn, in mb (Pyykkö, Mol. Phys. 116, 1328, 2018), the last good to 8%. The cores are frozen, so their polarisation is left out. The atoms described are any H, any hydroxyl's O, the nearest metal to any H on metal and, where electrons are trapped, the nearby metal or pair of metals whose spheres gain most s electrons in r²SCAN. Beside an H, those must also match the metals that hold the electrons in our DFT code. If that leaves no O or no metal, the most changed one is added, which is that within 4 Å whose 1s level the defect moves most, up or down. In, Ga and Zn count as bonded to O within 2.65, 2.35 and 2.5 Å, and to H within 2.45, 2.2 and 2.25, and H to O within 1.3.", "film's_making": "The film is modelled by 8 cubic, periodic and stoichiometric cells of 168 atoms, with no surface and no hydrogen of their own. A learned potential cooled each from a melt, at 30 K/ps from 1,900 to 700 K, at no pressure. Most compositions were cooled more slowly, but those like this one then tend to crystallise. r²SCAN relaxed the cells to zero pressure, though a cube keeps a shear stress of about 1 GPa, and aged them: it put a vacancy (neutral, and +2) or a proton at each O, or a hydride beside each metal atom, relaxed, undid that and relaxed again, and kept any form that was over 0.04 eV lower with no O–O or metal–metal bond. A wider search can still find lower ones. A sputtered or ALD film isn't made so, and its structure may differ.", "known_errors": "Against PySCF's r²SCAN with all electrons in 11 small molecules, the gradients at In, Ga and Zn were on average 10 to 12% too small with the usual potentials, and 2 to 4% with semicore ones, which free the next s and p shells. With either they were about 4% too small at O, and 3% too large at H. In four cells of amorphous InGaZnO₄, semicore potentials raised In's by 10%, Ga's by 9% and Zn's by 4%. No value here is corrected for that. In five defects' cells with the usual potentials, a cutoff of 600 eV or four k-points moved an element's in r²SCAN by under 1% on average. No larger cell was tried, and no second code has repeated a film.", "lab_check": "Against seven measured couplings of Zn, Ga and O in crystalline oxides and hydroxides, r²SCAN's median miss was 20%, which misses our bar of 15%, LAK's 20% and HSE06's 18%. r²SCAN's were 20 to 26% too small at three Ga, 43% at the one Zn, and up to 17% too large at three O. With semicore potentials, which we tried afterwards, its median miss was 18%. We found none at In or H, or in a film.", "series": "Quadrupole couplings: added H atoms in amorphous In–Zn oxide (In:Zn = 2:1)", "cell": {"name": "cell 1, site 127", "atoms_with_no_defect": "In48 Zn24 O96", "side_Å": 13.05, "film's_density_g/cm³": 6.48}, "charge": "−1", "hydrogen_is": "a hydroxyl", "atoms_within_4_Å_of_the_defect_or_described_below,_by_their_numbers_in_this_cell,_xyz_in_Å": "H 168: 0.00 0.00 0.00; O 82: 0.42 -0.06 0.90; O 150: -0.36 -0.30 -1.64; In 28: 2.14 1.19 0.98; Zn 65: -1.21 -1.96 -1.33; In 8: 1.60 -1.94 0.94; In 20: 1.70 -0.48 -2.08; Zn 68: -1.75 1.00 -1.92; O 109: 2.14 1.47 -1.19; O 161: 0.22 -2.96 -0.35; O 127: -2.88 1.23 -0.16; In 9: -2.55 0.51 1.82; O 128: 0.89 3.03 0.75; O 135: 2.87 -1.54 -0.73; O 143: -1.13 2.92 -1.65; O 155: 0.14 -2.75 2.26; O 122: 2.89 -0.55 2.03; In 47: 0.90 3.35 -1.35; In 13: -0.05 2.89 2.62; In 1: -1.18 -1.57 3.39; O 97: -2.43 -3.14 -0.33; O 125: -2.04 2.85 1.93", "about_this_form": ["In r²SCAN this form's highest filled level lies over the conduction edge or within 0.3 eV of it, so in a larger cell the band may take its electrons.", "Its H is bonded as at charge +1, and metals nearby trap the two further electrons. Except in Ga-rich films with no In, such forms nearly always lie over their site's form at +1 in HSE06, even with the Fermi level at the conduction edge."], "nuclei": [{"nucleus": "²H of atom 168", "is": "a hydroxyl's H", "neighbours_(and_how_many_O_each_metal_has)": "nearest O at 0.991 and 1.71 Å; its O has In at 2.13 Å (6 O), In at 2.22 Å (6 O)", "C_Q_MHz": {"r²SCAN": 0.214, "LAK": 0.212, "HSE06": 0.215}, "η": {"r²SCAN": 0.01, "LAK": 0.01, "HSE06": 0.01}}, {"nucleus": "¹⁷O of atom 82", "is": "a hydroxyl's O", "neighbours_(and_how_many_O_each_metal_has)": "In at 2.13 Å (6 O), In at 2.22 Å (6 O); H at 0.991 Å", "from_the_defect_Å": 0.99, "in_the_perfect_film": "In at 2.01 Å (5 O), In at 2.14 Å (6 O), In at 2.37 Å (6 O)", "moved_from_there_Å": 2.06, "in_the_perfect_film_in_r²SCAN": {"C_Q_MHz": 4.99, "η": 0.32}, "C_Q_MHz": {"r²SCAN": -4.65, "LAK": -4.95, "HSE06": -4.7}, "η": {"r²SCAN": 0.27, "LAK": 0.25, "HSE06": 0.3}}, {"nucleus": "¹¹⁵In of atom 9", "is": "a metal with a share of the trapped electrons", "neighbours": "O at 2.14, 2.26, 2.27 and 2.40 Å; nearest metal In at 2.94 Å", "from_the_defect_Å": 3.17, "in_the_perfect_film": "O at 2.01, 2.08, 2.14, 2.17 and 2.27 Å; nearest metal In at 3.26 Å", "moved_from_there_Å": 0.36, "s_electrons_gained_in_r²SCAN": 0.16, "in_the_perfect_film_in_r²SCAN": {"C_Q_MHz": -258, "η": 0.51}, "C_Q_MHz": {"r²SCAN": -311, "LAK": -328, "HSE06": -336}, "η": {"r²SCAN": 0.2, "LAK": 0.19, "HSE06": 0.19}}, {"nucleus": "¹¹⁵In of atom 1", "is": "a metal with a share of the trapped electrons", "neighbours": "O at 2.10, 2.17, 2.20, 2.22 and 2.28 Å; nearest metal In at 2.94 Å", "from_the_defect_Å": 3.91, "in_the_perfect_film": "O at 2.10, 2.14, 2.18, 2.21, 2.21 and 2.22 Å; nearest metal In at 3.16 Å", "moved_from_there_Å": 0.2, "s_electrons_gained_in_r²SCAN": 0.06, "in_the_perfect_film_in_r²SCAN": {"C_Q_MHz": -107, "η": 0.33}, "C_Q_MHz": {"r²SCAN": -150, "LAK": -150, "HSE06": -158}, "η": {"r²SCAN": 0.99, "LAK": 0.94, "HSE06": 0.98}}], "other_atoms_within_4_Å": {"columns": "the atom (and its neighbours), its distance from the defect in Å, C_Q in MHz in the perfect film in r²SCAN, the same here in r²SCAN, LAK and HSE06, and η here in r²SCAN", "rows": ["O 150 (InZn2) 1.71 4.15 3.68 3.45 3.86 0.74", "In 28 (6 O, was 5 O) 2.64 -253 208 206 219 0.80", "Zn 65 (4 O) 2.66 30.6 31.6 32.0 32.0 0.67", "In 8 (6 O, was 5 O) 2.68 298 158 158 165 0.56", "In 20 (5 O) 2.73 -166 -219 -218 -232 0.16", "Zn 68 (5 O) 2.79 -5.5 4.5 4.6 4.8 0.73", "O 109 (In4) 2.85 -1.48 1.81 1.73 1.85 0.66", "O 161 (In2Zn2) 2.99 -2.14 -1.99 -1.80 -2.19 0.61", "O 127 (In3Zn) 3.14 1.50 -1.75 -1.63 -1.81 0.80", "O 128 (In3Zn) 3.24 3.01 -3.26 -3.02 -3.47 0.71", "O 135 (In3) 3.34 5.03 5.08 4.67 5.33 0.65", "O 143 (In2Zn2) 3.54 2.72 2.78 2.59 -3.00 0.98", "O 155 (In3Zn) 3.56 -1.54 -1.78 -1.69 -1.81 0.59", "O 122 (In3Zn, was In2Zn) 3.57 4.65 -2.06 -1.93 -2.24 0.76", "In 47 (6 O) 3.72 262 261 258 274 0.50", "In 13 (5 O, was 6 O) 3.90 225 211 210 224 0.93", "O 97 (InZn3) 3.99 -0.86 -1.02 -0.99 -1.11 0.92", "O 125 (In4) 4.00 1.88 -2.29 -2.10 -2.47 0.79"]}, "run_times": ["r²SCAN ground state, with core levels and field gradients, in VASP, 2 runs (168 to 169 atoms): 677 to 713 s each on 16 vCPUs (AMD EPYC).", "LAK ground state, with core levels and field gradients, in VASP (169 atoms): 768 s on 16 vCPUs (AMD EPYC).", "HSE06 ground state, with core levels and field gradients, in VASP (169 atoms): 2,841 s on 16 vCPUs (Intel Xeon)."]}